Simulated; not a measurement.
{"formula": "Y12ZrIn3", "space_group": "P4/mmm", "property": "a calculation that gave no result", "of": {"calculation": "magnetocrystalline anisotropy", "settings": {"functional": "r2SCAN", "self-consistent": false}}, "method": {"name": "magnetocrystalline anisotropy, for the crystal as relaxed in r²SCAN", "program": "dft"}, "notes": ["The remaining notes are on the crystal's structure and ground state.", "r²SCAN can give a metal moments that are too large, or that the real one lacks, and can choose the wrong order."], "structure": {"cell": {"a": 4.872, "c": 19.78}, "sites": [["Y", "1a", 0, 0, 0], ["Y", "1b", 0, 0, 0.5], ["Y", "2g", 0, 0, 0.2537], ["Y", "4i", 0, 0.5, 0.1266], ["Y", "4i", 0, 0.5, 0.3763], ["Zr", "1c", 0.5, 0.5, 0], ["In", "1d", 0.5, 0.5, 0.5], ["In", "2h", 0.5, 0.5, 0.2539]], "relaxed_in": "r²SCAN", "starting_structure": "a calculated one from the Alexandria database"}, "ground_state": {"method": "r²SCAN", "program": "dft", "energy_above_hull_meV_per_atom": 64, "magnetic_order": "ferrimagnetic"}, "notes_on_the_results": {"notes": ["The anisotropy is not settled, since the spins' response to spin–orbit coupling could not be solved."]}, "run_times": {"this_calculation": ["r²SCAN single point with force-theorem magnetic anisotropy, stopped by an error (16 atoms, 98 k-points, spin-polarised): 90 s on 16 vCPUs (AMD EPYC)."]}}